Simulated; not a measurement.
{"material": "an amorphous solid of 10.0% As, 32.5% Ge, 57.5% Se by atoms", "nominal_atomic_percent": {"As": 10.0, "Ge": 32.5, "Se": 57.5}, "how_its_cells_were_made": "A learned potential (a NEP) cooled 6 melts of about 100 atoms (starting temperature 1200 K) at 0.7 K/ps, under 0.3 GPa, and another, PET-MAD, annealed them. VASP, in r²SCAN+rVV10 without spin, then relaxed each glass's atoms and volume at 0 K. The melts were cooled under a load, which was chosen to bring six trial glasses near their measured densities. So fast a quench leaves more disorder than a real glass has, and the composition may really crystallise or unmix.", "cell": "Number 6 of 6. One cell's values scatter about the glass's.", "atoms_in_the_cell": {"As": 10, "Ge": 33, "Se": 58}, "structure": {"method": "A learned potential's quench, last relaxed in r²SCAN+rVV10 by our DFT code.", "cubic_cell_side_angstrom": 14.246, "positions_angstrom": {"As": [[4.1, 4.25, 4.58], [8.1, 6.56, 8.09], [4.8, 9.64, 11.17], [2.09, 1.17, 10.53], [7.21, 1.52, 2.58], [11.52, 13.52, 3.55], [2.27, 5.8, 3.89], [3.22, 10.09, 2.21], [5.83, 4.82, 2.8], [3.69, 8.07, 8.59]], "Ge": [[6.66, 13.01, 8.91], [3.5, 9.22, 14.21], [9.37, 3.8, 9.99], [8.86, 14.16, 13.88], [12.88, 3.46, 0.69], [2.91, 14.02, 4.16], [11.06, 9.4, 8.47], [11.6, 4.92, 13.23], [6.03, 13.41, 5.45], [13.49, 3.74, 9.98], [4.18, 5.79, 7.76], [10.88, 11.51, 12.22], [5.31, 14.23, 12.45], [5.71, 6.37, 10.79], [9.35, 7.58, 2.6], [14.16, 10.24, 13.98], [1.57, 1.71, 0.21], [7.91, 1.58, 7.21], [9.29, 12.93, 9.42], [0.6, 12.54, 6.73], [12.36, 12.98, 7.16], [13.76, 0.54, 3.01], [0.48, 3.55, 6.02], [11.36, 8.22, 13.76], [3.94, 6.4, 2.17], [0.25, 11.17, 3.43], [1.08, 4.03, 2.74], [8.41, 6.15, 13.56], [9.96, 8.4, 5.46], [10.37, 3.7, 6.49], [14.14, 12.68, 10.32], [6.32, 13.54, 1.72], [0.5, 6.16, 7.89]], "Se": [[4.01, 1.91, 11.82], [13.31, 1.1, 0.51], [13.63, 6.12, 9.97], [9.8, 7.43, 12.1], [2.21, 4.42, 7.89], [1.58, 11.98, 8.83], [0.8, 12.89, 1.95], [12.44, 13.98, 9.37], [7.87, 3.59, 6.05], [5.28, 11.95, 7.17], [13.52, 2.53, 7.97], [4.37, 13.55, 0.31], [8.72, 8.82, 7.47], [5.83, 3.01, 1.21], [7.89, 12.23, 0.48], [1.11, 3.23, 11.37], [5.26, 6.05, 5.71], [9.38, 1.26, 1.53], [13.59, 7.92, 13.14], [12.22, 11.32, 4.06], [1.3, 0.4, 5.98], [0.94, 9.16, 2.24], [11.72, 0.49, 5.71], [9.48, 4.16, 14.21], [9.32, 6.27, 4.61], [1.08, 13.8, 12.04], [11.45, 7.12, 1.61], [10.77, 10.44, 0.1], [13.5, 5.7, 5.99], [5.58, 4.58, 9.25], [1.6, 10.88, 5.37], [2.09, 10.31, 12.71], [7.53, 7.45, 1.11], [4.62, 8.48, 3.22], [10.36, 11.62, 7.37], [5.06, 12.55, 10.77], [10.29, 5.56, 8.39], [2.39, 2.0, 2.66], [5.71, 9.47, 13.32], [12.97, 3.91, 3.08], [6.81, 8.29, 10.02], [9.16, 9.7, 3.62], [4.84, 1.15, 5.08], [10.9, 13.84, 12.69], [1.49, 8.3, 7.78], [3.09, 6.85, 0.01], [3.47, 7.35, 10.95], [9.07, 10.91, 10.85], [11.54, 3.15, 11.28], [1.0, 4.25, 0.33], [10.01, 1.91, 8.37], [5.94, 12.01, 3.51], [6.18, 1.14, 8.73], [13.05, 10.8, 11.35], [12.13, 8.68, 6.29], [8.31, 13.95, 5.78], [7.37, 1.17, 12.49], [6.41, 5.19, 12.68]]}}, "density": {"method": "The volume that VASP's r²SCAN+rVV10 gave after the learned potential's quench.", "known_error": "It was about 4% under the measured density in 32 chalcogenide glasses and films.", "g_per_cm3": 4.44}, "thermal_conductivity": {"method": "Calculated by the harmonic theory of Allen and Feldman, in r²SCAN+rVV10 without spin, by our plane-wave PAW DFT code. That relaxed the cell's atoms again at its volume, to 0.003 eV/Å, and found its force constants by perturbation theory, at 300 eV and Γ. They were interpolated to 4×4×4 wavevectors, with the long-ranged forces of the Born charges. A mode's diffusivity sums its couplings to the others by the heat flux, and we gave that sum's delta function a Gaussian's standard deviation of 0.41 meV, which is four spacings of the lower half of the modes. The modes have Bose–Einstein statistics, and the structure is frozen at every temperature. Anharmonicity, the long free paths of sound waves, any electrons' heat and a film's interfaces are left out.", "known_error": "It usually reads low, and it failed its check on changes. For about 35 chalcogenide glasses and films at room temperature, it gave a median of about 0.75 of the measured value, and 0.6 to 1.15 for eight in ten. Most bulk selenides read about 0.7, as did Ge₂Sb₂Te₅, the best-measured film, while one laboratory's films and two Te-rich glasses mostly read high. It followed the changes among bulk Ge–Ga–Se glasses, but among like tellurides it did worse than assuming none. Other temperatures are unchecked, and many such glasses soften or crystallise below 600 K.", "at_300_k_w_per_m_k": 0.176, "along_x_y_and_z_at_300_k_w_per_m_k": [0.175, 0.153, 0.201], "by_temperature_w_per_m_k": {"100 K": 0.157, "150 K": 0.168, "200 K": 0.172, "250 K": 0.175, "300 K": 0.176, "400 K": 0.178, "500 K": 0.178, "600 K": 0.179}}, "dielectric_response": {"method": "Perturbation theory in r²SCAN+rVV10 by our DFT code, on one shifted k-point, with the ions' part from the harmonic modes at Γ. One soft mode can dominate that part in a cell.", "known_error": "These weren't checked against measurements, and defect levels in a quenched cell's gap can inflate them. In 99 chalcogenide cells the electronic constant was a median 6% above that of a method in VASP, and the static one 9%.", "electronic_dielectric_constant": 8.0, "static_dielectric_constant": 12.8, "mean_born_charges_e": {"As": 0.78, "Ge": 2.27, "Se": -1.43}}, "run_times": ["r²SCAN+rVV10 relaxation, perturbation theory with a field and Allen–Feldman sums in our DFT code (101 atoms): 982 s on 16 vCPUs (AMD EPYC)."]}